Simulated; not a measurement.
{"material": "Pm-3m YPd₃(111) on Fm-3m ZrB₁₂(111)", "family": "joints between two conductors", "design": {"substrate": "ZrB12", "film": "YPd3", "fit": 1}, "method": "One abrupt interface between two stoichiometric slabs in vacuum, at 0 K, with the film strained to the substrate. Indices are on the axes of each space group's standard setting. Each crystal was relaxed beforehand in r²SCAN+rVV10 in VASP. The learned potential PET-MAD ranked its faces and endings, and with D3 chose the arrangement, and but for magnetic metals and some other magnets set the film's thinning and inner displacements and each slab's far face, which DFT holds as they are. r²SCAN+rVV10 in our DFT code (PAW, 480 eV, dipole correction) relaxed up to 6 Å on each side of the interface, and the same atoms of each slab alone, for up to three pairs of endings. The values are those of the pair with the highest work of separation less the cost of its two cuts, which is the potential's less what the bare slabs gain in DFT. That pair's bare substrate is then looked up in a table, made once beforehand, of the slabs that this library's calculations relaxed for the same cut of that face. The lowest in the same cell and on the same k-mesh is taken, unless one on another mesh, or in a smaller cell that tiles this one, is clearly lower. Any with more paired anions is passed over. The table's slab is run as it stands, in this cell and on this k-mesh, and here it's 0.31 J/m² lower than the search's own. So the work of separation, the substrate's bare levels and the contact potential are that slab's. The bare film is the search's own, and may not be its lowest.", "check_against_measurements": {"summary": "The works were compared with published values for 30 pairs. The 6 pairs of solid elements, whose values rest on estimated surface energies, were 0.27 J/m² off (root mean square), but the 24 of a metal on a carbide, nitride or boride, mostly measured as liquid drops and then raised by 28% (the median by which the solid metals' calculated surface energies exceed their liquids' measured surface tensions), were 1.3 J/m² too high on average, and their differences hardly beat predicting none (1.15 against 1.26 J/m²). The work functions of 41 faces, nearly all of elements, were 0.31 eV off, and 0.11 eV too low on average. Works between other compounds, and the distance, are unchecked. About a fifth of the library was added after this comparison: most of its magnets, ordered alloys and semimetals, every crystal of over 24 atoms, and those with Pr, Nd or a noble gas.", "properties": {"work of separation": {"bar": "missed, with an error in a change of 1.18 J/m², against a bar of 0.45 and 1.44 for predicting no change", "least_change_taken_as_resolved": "1.45 J/m²"}, "contact potential": {"bar": "missed, with an error in a change of 0.41 eV, against a bar of 0.30 and 0.82 for predicting no change", "least_change_taken_as_resolved": "0.45 eV"}}}, "warnings": ["Nothing tests how far the two crystals would react in time, or whether this interface could be grown. Other faces, endings or oxygen contents can give very different values."], "caution": "Some of these results are doubtful; see the notes after them.", "substrate": {"formula": "ZrB12", "space_group": "Fm-3m", "lattice_lengths_A": [7.388, 7.388, 7.388], "face": "(111)", "cells_in_the_ending": 1, "outer_planes_before_relaxing": "B₆, B₃ at 1.4 Å, Zr at 2.1 Å, B₃ at 2.8 Å", "on_the_relaxed_bare_face": "each element's outermost atom lies at a depth of 0.0 Å for B and 2.4 Å for Zr", "bare_work_function_eV": 5.45}, "film": {"formula": "YPd3", "space_group": "Pm-3m", "lattice_lengths_A": [4.083, 4.083, 4.083], "face": "(111)", "cells_in_the_ending": 1, "outer_planes_before_relaxing": "YPd₃, YPd₃ at 2.4 Å", "on_the_relaxed_bare_face": "each element's outermost atom lies at a depth of 0.0 Å for Y and 0.0 Å for Pd", "note": "The lattice lengths are the unstrained crystal's, and the bare levels the strained film's.", "bare_work_function_eV": 4.1}, "fit": "3 cells of YPd₃(111) on 4 of ZrB₁₂(111), with [11-2] along [10-1], in 94.5 Å² and 216 atoms; the film is strained by +4.5% and +4.5% in the plane and −3.4% along its normal", "values": {"work_of_separation_J_per_m2": 3.88, "shortest_distance_across_A": 2.35, "contact_potential_eV": -1.34}, "standard_errors": {}, "definitions": {"work_of_separation_J_per_m2": "The energy to part the interface into two relaxed slabs, with the film still strained.", "shortest_distance_across_A": "The shortest distance between an atom of the substrate and one of the film.", "contact_potential_eV": "The film's work function less the substrate's, on the bare faces that join."}, "search": ["the learned potential PET-MAD, with D3's dispersion, relaxed 32 placings of 2 pairs of endings, and has a work of separation of 4.13 J/m² for this one, against its own bare slabs", "ZrB₁₂ ends, before relaxing and in one cell of its face, in B₆, B₃ at 1.4 Å, Zr at 2.1 Å, B₃ at 2.8 Å", "YPd₃ ends, before relaxing and in one cell of its face, in YPd₃, YPd₃ at 2.4 Å"], "other_endings": ["with ZrB₁₂ ending in B₃, Zr at 0.7 Å, B₃ at 1.4 Å, B₆ at 2.8 Å, the search's own cells rank 0.97 J/m² behind in the same DFT, and that pair was taken no further"], "bonding": "shortest distance across 2.35 Å (Pd–B, the film's atom first); contacts within 1.17 times their covalent radii and 0.7 Å of both atoms' shortest: Pd–B 57.1 per nm² at 2.35–2.59 Å, Y–B 19.0 per nm² at 2.60–2.69 Å", "structure": {"cell_A": [[10.448, 0.0, 0.0], [-5.224, 9.049, 0.0], [0.0, 0.0, 35.84]], "symbols": "B B B Zr B B B B B B B B B B B B Zr B B B B B B B B B B B B Zr B B B B B B B B B B B B Zr B B B B B B B B B B B B Zr B B B B B B B B B B B B Zr B B B B B B B B B B B B Zr B B B B B B B B B B B B Zr B B B B B B B B B B B B Zr B B B B B B B B B B B B Zr B B B B B B B B B B B B Zr B B B B B B B B B B B B Zr B B B B B B B B B Y Pd Pd Pd Y Pd Pd Pd Y Pd Pd Pd Y Pd Pd Pd Y Pd Pd Pd Y Pd Pd Pd Y Pd Pd Pd Y Pd Pd Pd Y Pd Pd Pd Y Pd Pd Pd Y Pd Pd Pd Y Pd Pd Pd Y Pd Pd Pd Y Pd Pd Pd Y Pd Pd Pd", "substrate_atoms": 156, "positions_from_the_learned_potential_A": [[1.81, 1.98, 6.88], [2.62, 0.59, 6.88], [3.42, 1.98, 6.87], [10.44, 0.01, 7.67], [0.87, 2.52, 8.12], [-0.0, 4.02, 8.12], [-0.87, 2.52, 8.12], [3.45, 3.02, 9.58], [1.77, 3.02, 9.58], [4.34, 1.48, 9.58], [3.5, 0.02, 9.58], [0.88, 1.48, 9.58], [1.72, 0.02, 9.58], [-0.89, 3.53, 11.03], [-0.0, 1.99, 11.03], [0.89, 3.53, 11.03], [2.61, 1.51, 11.71], [-1.73, 4.01, 12.39], [-0.0, 1.02, 12.39], [1.73, 4.01, 12.39], [3.45, -0.0, 13.84], [1.77, -0.0, 13.84], [1.73, 2.99, 13.84], [0.89, 1.54, 13.84], [-1.73, 2.99, 13.84], [-0.89, 1.54, 13.84], [4.34, 0.51, 15.3], [2.61, 3.51, 15.28], [0.89, 0.51, 15.28], [0.0, 3.02, 15.92], [3.49, 1.01, 16.66], [2.58, 2.54, 16.65], [1.7, 1.02, 16.65], [0.86, 1.51, 18.13], [-0.86, 1.52, 18.13], [-0.87, 4.51, 18.13], [-1.74, 3.02, 18.14], [0.88, 4.51, 18.13], [1.73, 3.02, 18.14], [-0.8, 6.5, 6.88], [0.0, 5.11, 6.88], [0.8, 6.5, 6.87], [7.83, 4.53, 7.67], [-1.75, 7.05, 8.12], [-2.61, 8.55, 8.12], [-3.48, 7.04, 8.12], [0.84, 7.54, 9.58], [-0.84, 7.54, 9.58], [1.73, 6.01, 9.58], [0.88, 4.55, 9.58], [-1.73, 6.01, 9.58], [-0.89, 4.55, 9.58], [-3.5, 8.05, 11.03], [-2.61, 6.52, 11.03], [-1.73, 8.05, 11.03], [0.0, 6.03, 11.71], [-4.34, 8.54, 12.39], [-2.61, 5.55, 12.39], [-0.89, 8.54, 12.39], [0.84, 4.52, 13.84], [-0.84, 4.52, 13.84], [-0.89, 7.51, 13.84], [-1.73, 6.06, 13.84], [6.11, 7.51, 13.84], [-3.5, 6.06, 13.84], [1.73, 5.03, 15.28], [-0.0, 8.02, 15.3], [-1.73, 5.03, 15.28], [-2.61, 7.55, 16.24], [0.88, 5.48, 16.65], [-0.01, 7.04, 16.66], [-0.88, 5.48, 16.65], [-1.74, 6.03, 18.12], [-3.48, 6.04, 18.15], [-3.48, 9.04, 18.11], [-4.34, 7.54, 18.15], [-1.72, 9.04, 18.15], [-0.86, 7.57, 18.16], [7.04, 1.98, 6.88], [7.84, 0.59, 6.88], [8.64, 1.98, 6.87], [5.22, 0.01, 7.67], [6.09, 2.52, 8.12], [5.22, 4.02, 8.12], [4.36, 2.52, 8.12], [8.68, 3.02, 9.58], [6.99, 3.02, 9.58], [9.56, 1.48, 9.58], [8.72, 0.02, 9.58], [6.1, 1.48, 9.58], [6.95, 0.02, 9.58], [4.34, 3.53, 11.03], [5.22, 1.99, 11.03], [6.11, 3.53, 11.03], [7.84, 1.51, 11.71], [3.5, 4.01, 12.39], [5.22, 1.02, 12.39], [6.95, 4.01, 12.39], [8.68, -0.0, 13.84], [7.0, -0.0, 13.84], [6.95, 2.99, 13.84], [6.11, 1.54, 13.84], [3.5, 2.99, 13.84], [4.34, 1.54, 13.84], [9.57, 0.51, 15.28], [7.84, 3.5, 15.28], [6.11, 0.5, 15.3], [5.24, 3.02, 16.25], [8.76, 1.02, 16.65], [7.87, 2.54, 16.65], [6.97, 0.99, 16.66], [6.08, 1.48, 18.15], [4.38, 1.48, 18.16], [4.36, 4.51, 18.15], [3.48, 3.02, 18.12], [6.1, 4.51, 18.15], [6.96, 3.02, 18.11], [4.43, 6.5, 6.88], [5.23, 5.11, 6.88], [6.03, 6.5, 6.87], [2.61, 4.53, 7.67], [3.48, 7.05, 8.12], [2.61, 8.55, 8.12], [1.74, 7.04, 8.12], [6.06, 7.54, 9.58], [4.38, 7.54, 9.58], [6.95, 6.01, 9.58], [6.11, 4.55, 9.58], [3.49, 6.01, 9.58], [4.33, 4.55, 9.58], [1.73, 8.05, 11.03], [2.61, 6.52, 11.03], [3.5, 8.05, 11.03], [5.22, 6.03, 11.71], [0.89, 8.54, 12.39], [2.61, 5.55, 12.39], [4.34, 8.54, 12.39], [6.06, 4.52, 13.84], [4.38, 4.52, 13.84], [4.34, 7.51, 13.84], [3.5, 6.06, 13.84], [0.89, 7.51, 13.84], [1.73, 6.06, 13.84], [6.96, 5.03, 15.28], [5.23, 8.03, 15.28], [3.49, 5.03, 15.28], [2.61, 7.53, 16.25], [6.12, 5.51, 16.66], [5.22, 7.06, 16.66], [4.33, 5.51, 16.66], [3.47, 6.04, 18.15], [1.75, 6.03, 18.11], [1.7, 9.04, 18.16], [0.86, 7.56, 18.15], [3.48, 9.05, 18.12], [4.34, 7.54, 18.16], [3.49, 9.05, 28.97], [6.1, 4.51, 28.95], [6.1, 1.51, 28.95], [8.69, 3.01, 28.95], [-0.0, 3.01, 26.75], [7.85, 1.49, 26.73], [-2.6, 4.54, 26.73], [5.21, 9.05, 26.73], [6.97, 3.01, 24.47], [4.36, 7.54, 24.47], [-0.87, 1.5, 24.47], [1.74, 9.04, 24.47], [8.72, 0.01, 22.22], [6.15, 4.47, 22.22], [6.15, 1.55, 22.22], [8.65, 3.01, 22.17], [0.0, 3.01, 20.08], [7.82, 1.49, 19.75], [7.81, 4.54, 19.73], [5.22, 9.02, 19.72], [3.49, 3.02, 28.97], [0.88, 7.53, 28.95], [0.88, 4.53, 28.95], [3.47, 6.03, 28.95], [5.22, 6.03, 26.75], [2.62, 4.5, 26.73], [2.62, 7.55, 26.73], [5.21, 3.01, 26.73], [1.74, 6.03, 24.47], [4.36, 1.5, 24.47], [4.36, 4.52, 24.47], [1.74, 3.01, 24.47], [3.47, 3.01, 22.22], [0.9, 7.47, 22.22], [0.9, 4.58, 22.16], [3.42, 6.01, 22.22], [5.23, 6.03, 20.17], [2.64, 4.53, 19.73], [2.62, 7.53, 19.95], [5.23, 3.01, 19.95], [-1.73, 6.03, 28.97], [0.88, 1.5, 28.95], [-4.34, 7.55, 28.95], [-1.76, 9.05, 28.95], [-0.0, 9.05, 26.75], [-2.6, 7.52, 26.73], [2.62, 1.52, 26.73], [-0.01, 6.03, 26.73], [-3.48, 9.04, 24.47], [-0.87, 4.52, 24.47], [-0.87, 7.54, 24.47], [-3.48, 6.03, 24.47], [-1.73, 6.02, 22.22], [0.91, 1.46, 22.17], [-4.33, 7.61, 22.22], [3.42, 0.02, 22.22], [0.0, 9.05, 20.17], [-2.61, 7.55, 19.95], [2.64, 1.5, 19.75], [-0.01, 6.06, 19.75]], "relaxed_positions_A": [[1.81, 1.98, 6.88], [2.62, 0.59, 6.88], [3.42, 1.98, 6.87], [10.44, 0.01, 7.67], [0.87, 2.52, 8.12], [-0.0, 4.02, 8.12], [-0.87, 2.52, 8.12], [3.45, 3.02, 9.58], [1.77, 3.02, 9.58], [4.34, 1.48, 9.58], [3.5, 0.02, 9.58], [0.88, 1.48, 9.58], [1.72, 0.02, 9.58], [-0.89, 3.53, 11.03], [-0.0, 1.99, 11.03], [0.89, 3.53, 11.03], [2.61, 1.51, 11.71], [-1.73, 4.01, 12.39], [0.0, 1.02, 12.39], [1.73, 4.01, 12.39], [3.45, 0.0, 13.84], [1.77, 0.0, 13.84], [1.73, 2.99, 13.84], [0.89, 1.54, 13.84], [-1.73, 2.99, 13.84], [-0.89, 1.54, 13.84], [4.33, 0.52, 15.29], [2.62, 3.5, 15.29], [0.88, 0.51, 15.28], [-0.0, 3.01, 16.1], [3.48, 1.01, 16.65], [2.59, 2.54, 16.67], [1.7, 1.03, 16.65], [0.87, 1.5, 18.15], [-0.86, 1.51, 18.16], [-0.86, 4.51, 18.15], [-1.72, 3.02, 18.14], [0.88, 4.51, 18.14], [1.74, 3.02, 18.16], [-0.8, 6.5, 6.88], [0.0, 5.11, 6.88], [0.8, 6.5, 6.87], [7.83, 4.53, 7.67], [-1.75, 7.05, 8.12], [-2.61, 8.55, 8.12], [-3.48, 7.04, 8.12], [0.84, 7.54, 9.58], [-0.84, 7.54, 9.58], [1.73, 6.01, 9.58], [0.88, 4.55, 9.58], [-1.73, 6.01, 9.58], [-0.89, 4.55, 9.58], [-3.5, 8.05, 11.03], [-2.61, 6.52, 11.03], [-1.73, 8.05, 11.03], [0.0, 6.03, 11.71], [-4.34, 8.54, 12.39], [-2.61, 5.55, 12.39], [-0.89, 8.54, 12.39], [0.84, 4.52, 13.84], [-0.84, 4.52, 13.84], [-0.89, 7.51, 13.84], [-1.73, 6.06, 13.84], [6.11, 7.51, 13.84], [-3.5, 6.06, 13.84], [1.73, 5.04, 15.29], [-0.0, 8.02, 15.29], [-1.73, 5.04, 15.29], [-2.63, 7.51, 16.15], [0.88, 5.48, 16.65], [0.0, 7.03, 16.65], [-0.88, 5.49, 16.66], [-1.76, 6.02, 18.16], [-3.46, 6.04, 18.15], [-3.47, 9.01, 18.11], [-4.34, 7.53, 18.12], [-1.72, 9.02, 18.13], [-0.84, 7.58, 18.13], [7.04, 1.98, 6.88], [7.84, 0.59, 6.88], [8.64, 1.98, 6.87], [5.22, 0.01, 7.67], [6.09, 2.52, 8.12], [5.22, 4.02, 8.12], [4.36, 2.52, 8.12], [8.68, 3.02, 9.58], [6.99, 3.02, 9.58], [9.56, 1.48, 9.58], [8.72, 0.02, 9.58], [6.1, 1.48, 9.58], [6.95, 0.02, 9.58], [4.34, 3.53, 11.03], [5.22, 1.99, 11.03], [6.11, 3.53, 11.03], [7.84, 1.51, 11.71], [3.5, 4.01, 12.39], [5.22, 1.02, 12.39], [6.95, 4.01, 12.39], [8.68, 0.0, 13.84], [7.0, 0.0, 13.84], [6.95, 2.99, 13.84], [6.11, 1.54, 13.84], [3.5, 2.99, 13.84], [4.34, 1.54, 13.84], [9.56, 0.51, 15.29], [7.83, 3.51, 15.28], [6.12, 0.51, 15.29], [5.23, 3.04, 16.17], [8.75, 1.01, 16.66], [7.88, 2.53, 16.65], [6.97, 1.01, 16.65], [6.07, 1.47, 18.12], [4.38, 1.48, 18.14], [4.36, 4.51, 18.14], [3.5, 3.03, 18.15], [6.09, 4.51, 18.13], [6.96, 3.04, 18.12], [4.43, 6.5, 6.88], [5.23, 5.11, 6.88], [6.03, 6.5, 6.87], [2.61, 4.53, 7.67], [3.48, 7.05, 8.12], [2.61, 8.55, 8.12], [1.74, 7.04, 8.12], [6.06, 7.54, 9.58], [4.38, 7.54, 9.58], [6.95, 6.01, 9.58], [6.11, 4.55, 9.58], [3.49, 6.01, 9.58], [4.33, 4.55, 9.58], [1.73, 8.05, 11.03], [2.61, 6.52, 11.03], [3.5, 8.05, 11.03], [5.22, 6.03, 11.71], [0.89, 8.54, 12.39], [2.61, 5.55, 12.39], [4.34, 8.54, 12.39], [6.06, 4.52, 13.84], [4.38, 4.52, 13.84], [4.34, 7.51, 13.84], [3.5, 6.06, 13.84], [0.89, 7.51, 13.84], [1.73, 6.06, 13.84], [6.95, 5.04, 15.28], [5.22, 8.02, 15.28], [3.5, 5.04, 15.28], [2.67, 7.52, 16.17], [6.12, 5.53, 16.65], [5.21, 7.06, 16.65], [4.34, 5.51, 16.65], [3.48, 6.04, 18.12], [1.78, 6.04, 18.1], [1.73, 9.04, 18.14], [0.88, 7.56, 18.12], [3.5, 9.02, 18.15], [4.35, 7.54, 18.14], [3.49, 9.05, 29.03], [6.11, 4.51, 29.01], [6.11, 1.51, 29.01], [8.69, 3.01, 29.01], [0.0, 3.01, 26.8], [7.85, 1.49, 26.79], [-2.6, 4.54, 26.79], [5.21, 9.05, 26.79], [6.97, 3.01, 24.53], [4.36, 7.53, 24.53], [-0.87, 1.5, 24.53], [1.75, 9.04, 24.53], [8.72, 0.01, 22.29], [6.15, 4.48, 22.27], [6.14, 1.55, 22.28], [8.66, 3.02, 22.21], [0.01, 3.01, 20.1], [7.77, 1.5, 19.79], [7.79, 4.51, 19.75], [5.25, 9.01, 19.75], [3.49, 3.02, 29.03], [0.88, 7.53, 29.01], [0.88, 4.53, 29.01], [3.47, 6.03, 29.01], [5.22, 6.03, 26.8], [2.63, 4.5, 26.79], [2.62, 7.55, 26.79], [5.21, 3.01, 26.79], [1.75, 6.03, 24.53], [4.36, 1.5, 24.53], [4.36, 4.52, 24.53], [1.75, 3.01, 24.53], [3.48, 3.01, 22.29], [0.9, 7.48, 22.28], [0.9, 4.56, 22.21], [3.44, 6.01, 22.28], [5.23, 6.03, 20.17], [2.63, 4.57, 19.75], [2.63, 7.56, 20.02], [5.19, 3.01, 20.01], [-1.73, 6.03, 29.03], [0.88, 1.49, 29.01], [-4.34, 7.55, 29.01], [-1.75, 9.05, 29.01], [0.0, 9.04, 26.8], [-2.6, 7.52, 26.79], [2.62, 1.52, 26.79], [-0.01, 6.03, 26.79], [-3.48, 9.04, 24.53], [-0.87, 4.52, 24.53], [-0.87, 7.53, 24.53], [-3.48, 6.03, 24.53], [-1.73, 6.02, 22.29], [0.9, 1.46, 22.22], [-4.34, 7.6, 22.27], [3.44, 0.01, 22.29], [0.01, 9.04, 20.17], [-2.58, 7.52, 20.02], [2.66, 1.44, 19.81], [0.03, 6.1, 19.79]], "largest_force_eV_per_A": 0.062}, "notes_on_the_results": {"warnings": ["Alone, the slab of ZrB₁₂ has rearranged, moving an atom of B by 1.4 Å. Its bare levels are that slab's, and the work is measured against it.", "The method joins the film to the table's slab again only where under 0.5 J/m² of work is left, so this joined cell is the search's own, and may not be the lowest. A lower one would have a higher work, and could have another line-up and dipole.", "The comparison with measurements had each search's own bare slabs and joined cell, so it doesn't test a work that is found this way."]}, "run_times": ["structure search with the learned potential PET-MAD and D3 (216 atoms): 381 s on 16 vCPUs (Intel Xeon).", "r²SCAN+rVV10 relaxation of a slab in our DFT code, 5 runs (60 to 216 atoms): 56 to 564 s each on 16 vCPUs (AMD EPYC, Intel Xeon).", "r²SCAN+rVV10 single point of a slab in our DFT code, 5 runs (60 to 216 atoms): 61 to 328 s each on 16 vCPUs (AMD EPYC).", "r²SCAN+rVV10 single point of the table's slab in our DFT code (156 atoms): 113 s on 16 vCPUs (Intel Xeon)."]}